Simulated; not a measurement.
{"formula": "CaGeSe2", "space_group": "Pmn2_1", "property": "spin–orbit splittings at the band edges", "method": {"name": "r²SCAN with spin–orbit coupling", "program": "dft", "known_error": "In our tests on 11 semiconductors with no atom heavier than tellurium, r²SCAN's split-off energies were typically 5% under the measured ones (in Carrier and Wei, arXiv:cond-mat/0403409), while its gaps are usually too narrow, and its spin splittings have had only one test against measurement (Sakano et al., arXiv:1205.3005)."}, "notes": ["The bands, and so the gap, were made self-consistent with spin–orbit coupling, with no atom moved.", "Coordinates of k are in the reciprocal axes of the conventional cell.", "The remaining notes are on the crystal's structure and ground state.", "The gap in r²SCAN+rVV10 is typically 20 to 30% too narrow, by our tests."], "caution": "The crystal's structure or ground state is in some doubt; see the notes after the results.", "structure": {"cell": {"a": 4.036, "b": 11.659, "c": 4.172}, "sites": [["Ca", "2a", 0, 0.128, 0], ["Ge", "2a", 0, 0.6216, 0.0272], ["Se", "2a", 0, 0.3819, 0.9362], ["Se", "2a", 0, 0.8717, 0.0017]], "relaxed_in": "r²SCAN+rVV10", "starting_structure": "a calculated one from the Open Quantum Materials Database"}, "values": {"r²SCAN_gap_without_the_coupling_eV": 1.18, "r²SCAN_gap_with_the_coupling_eV": 1.12, "valence_top_at": "near k = (0.02, 0.5, 0.44)", "conduction_bottom_at": "near k = (0.03, 0.31, 0.44)", "valence_spin_splitting_meV": 48, "conduction_spin_splitting_meV": 62}, "ground_state": {"method": "r²SCAN+rVV10", "program": "dft", "energy_above_hull_meV_per_atom": 63, "magnetic_order": "none"}, "notes_on_the_results": {"notes": ["Without the coupling, neither edge is a threefold level that lies clear of the other bands, so no split-off energy is given.", "Spins at the valence edge: the band's two branches lie 48 meV apart. The edge lies 0.100 Å⁻¹ from the zone-boundary point k = (0, 0.5, 0.5), where time reversal makes them meet, and 181 meV higher than the band there. That is more than the splitting, so the edge has been moved by something else, and no linear coefficient describes it.", "Spins at the conduction edge: the band's two branches lie 62 meV apart. The edge lies 0.141 Å⁻¹ from the zone-boundary point k = (0, 0.5, 0.5), where time reversal makes them meet, and 179 meV lower than the band there. That is more than the splitting, so the edge has been moved by something else, and no linear coefficient describes it.", "The remaining notes are on the crystal's structure and ground state.", "Another structure of this formula, one from Alexandria in space group Pm, lies 27 meV per atom below the crystal."]}, "run_times": {"this_property": ["r²SCAN single point, 2 runs (8 atoms): 10 s (50 k-points) and 35 s (196 k-points) on 4 vCPUs (Intel Xeon).", "r²SCAN single point with band energies, 4 runs (8 atoms, 50 k-points): from 11 s (bands at 20 k-points) to 26 s (bands at 92 k-points) on 4 vCPUs (Intel Xeon), summing to 67 s.", "r²SCAN+SOC single point with band energies (8 atoms, 50 k-points, with a search for the band edges over many further k-points): 40 s on 16 vCPUs (Intel Xeon).", "Together these used 18 vCPU-minutes."]}}